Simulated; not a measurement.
{"formula": "LaMo6Se8", "space_group": "R-3", "property": "relaxed structure and formation energy", "method": {"name": "r²SCAN", "program": "dft", "known_error": "On compounds other than oxides and halides in our tests, it missed measured formation enthalpies by 0.06 eV per atom and volumes by 1.6% on average. Its competing phases and elements may have used one too. Put on one zero, their energies agreed within 0.13 meV per atom in nine of ten, but about one magnetic run in fifty ended in another state."}, "notes": ["A learned potential took the relaxation's first steps, and DFT finished it. No distortion of lower symmetry was looked for, except any that an order of spins or orbitals brings, so the crystal may be unstable against one.", "The hull is built from a list of measured and predicted phases of these elements, in the same method. Most of those were relaxed by a learned potential and then loosely by DFT, which in a few left the potential's cell as it was.", "In our tests the cohesive energies of 22 transition metals missed by 0.4 eV per atom on average, and a compound carries its elements' errors in proportion.", "The states at the Fermi level are averaged over about 0.1 eV.", "A label such as Se1 counts that element's sites, in the structure's order.", "No start had opposed spins.", "Our list of phases has no other structure of this formula, so none was compared."], "caution": "Some of these results are doubtful; see the notes after them.", "structure": {"cell": {"a": 9.575, "c": 12.071}, "sites": [["La", "3a", 0, 0, 0], ["Mo", "18f", 0.0149, 0.1671, 0.4086], ["Se", "6c", 0, 0, 0.2431], ["Se", "18f", 0.0001, 0.6285, 0.7491]], "relaxed_in": "r²SCAN", "before_relaxation": {"source": "a calculated one from the Materials Project", "space_group": "R-3", "cell": {"a": 9.57, "c": 12.141}, "sites": [["La", "3a", 0, 0, 0], ["Mo", "18f", 0.0156, 0.1698, 0.4072], ["Se", "6c", 0, 0, 0.2428], ["Se", "18f", 0.0025, 0.6299, 0.7509]]}}, "values": {"formation_energy_eV_per_atom": -0.894, "energy_above_hull_meV_per_atom": 0, "cohesive_energy_eV_per_atom": 4.76, "band_gap_eV": 0.0, "states_at_fermi_level_per_eV_per_atom": 0.51, "unenhanced_sommerfeld_coefficient_mJ_per_K2_per_mol_of_atoms": 1.2, "density_g_per_cm3": 7.0, "volume_Å3_per_atom": 21.3, "magnetic_order": "ferromagnetic", "kind_of_order_is_decided_in_this_method": false, "net_moment_μB_per_formula_unit": 0.68, "dimensions_of_bonding": 3, "is_polar": false, "nearest_neighbours_Å": {"Mo–Se": 2.52, "La–Se": 2.93}, "neighbours": {"La": "8 Se (2 at 2.93 and 6 at 3.18 Å) [LaSe₈ cube]", "Mo": "5 Se at 2.52 to 2.78 Å and 4 Mo (2 at 2.66 and 2 at 2.69 Å)", "Se1": "3 Mo at 2.52 Å and 1 La at 2.93 Å", "Se2": "4 Mo at 2.58 to 2.78 Å and 1 La at 3.18 Å"}, "lowest_mixture_of_other_formulas": [{"formula": "MoSe2", "space_group": "R3m", "share_of_atoms": 0.65, "formation_energy_eV_per_atom": -0.749, "structure_is_from": "the Materials Project"}, {"formula": "Mo", "share_of_atoms": 0.183}, {"formula": "La2Se3", "space_group": "Pnma", "share_of_atoms": 0.167, "formation_energy_eV_per_atom": -2.348, "structure_is_by_analogy": true}], "energy_above_that_mixture_meV_per_atom": -16}, "measured": ["Measured: band gap 0 eV (Chevrel phase, a metal, no gap)."], "notes_on_the_results": {"notes": ["The formation energy is relative to double hcp La, bcc Mo and trigonal Se.", "The relaxed crystal is itself among the listed phases, one from the Materials Project, and the Materials Project or the COD lists a sample in its space group.", "The magnetic order is undecided, since the lowest states are too close to rank with confidence. DFT often gives a metal weak moments that the real one lacks, so this one's may not be real.", "Its Fermi level lies about 0.2 eV below a gap of about 0.9 eV, with 1 hole between them for every 15 atoms."]}, "run_times": {"relaxation_and_ground_state": ["r²SCAN single point, 2 runs (15 atoms): 12 s (128 k-points, light settings) and 15 s (32 k-points, spin-polarised) on 4 vCPUs (AMD EPYC).", "r²SCAN single point, 4 runs (15 atoms): from 9 s (128 k-points, spin-polarised, light settings) to 23 s (320 k-points, spin-polarised) on 16 vCPUs (AMD EPYC), summing to 55 s.", "r²SCAN relaxation (15 atoms, 128 k-points, spin-polarised, 5 steps): 26 s on 16 vCPUs (AMD EPYC).", "r²SCAN single point with band energies, 3 runs (15 atoms, 320 k-points, spin-polarised): from 21 s (bands at 18 k-points) to 43 s (bands at 136 k-points) on 16 vCPUs (AMD EPYC), summing to 87 s.", "Together these used 47 vCPU-minutes."]}}